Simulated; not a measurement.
{"formula": "KCu2(SO4)2(OH)·H2O", "space_group": "Cm", "property": "band gap", "method": {"name": "HSE06, without phonons or spin–orbit coupling", "program": "dft", "known_error": "In our tests on nine magnetic oxides of copper, HSE06's gap was always wider than the measured one, by 1.4 eV on average."}, "notes": ["Excitations within a partly filled d shell can absorb light far below this gap.", "Coordinates of k are in the reciprocal axes of the conventional cell.", "The remaining notes are on the crystal's structure and ground state.", "r²SCAN can choose the wrong magnetic order, or give one to a crystal that really has none."], "values": {"band_gap_eV": 4.18, "gap_type": "indirect", "valence_top_at": "zone-boundary point k = (0, 0, 0.5)", "conduction_bottom_at": "zone-boundary point k = (0.5, 0.5, −0.5)", "least_direct_gap_eV": 4.22, "least_direct_gap_at": "zone-boundary point k = (0, 0, 0.5)", "sizes_of_the_largest_moments_within_atomic_spheres_μB": {"Cu": 0.78}}, "structure": {"cell": {"a": 9.03, "b": 6.246, "c": 7.694, "beta": 118.49}, "sites": [["K", "2a", 0.0015, 0, 0.0002], ["Cu", "4b", 0.2485, 0.2454, 0.5024], ["H", "2a", 0.2051, 0, 0.716], ["H", "2a", 0.7909, 0, 0.2766], ["H", "2a", 0.9727, 0, 0.4835], ["S", "2a", 0.4213, 0, 0.2118], ["S", "2a", 0.5801, 0, 0.7886], ["O", "2a", 0.1554, 0, 0.5721], ["O", "2a", 0.3191, 0, 0.3152], ["O", "2a", 0.3143, 0, -0.0014], ["O", "2a", 0.687, 0, 1.0023], ["O", "2a", 0.6836, 0, 0.6866], ["O", "2a", 0.8404, 0, 0.4214], ["O", "4b", 0.0305, 0.3039, 0.2705], ["O", "4b", 0.4709, 0.196, 0.7291]], "relaxed_in": "r²SCAN", "starting_structure": "a calculated one from the Materials Project"}, "ground_state": {"method": "r²SCAN", "program": "dft", "energy_above_hull_meV_per_atom": 0, "band_gap_eV": 1.52, "magnetic_order": "antiferromagnetic"}, "run_times": {"this_property": ["HSE06 single point with band energies (18 atoms, 45 k-points, bands at 7 k-points, spin-polarised): 2.0 min on 16 vCPUs (Intel Xeon)."]}}